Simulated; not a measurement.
{"formula": "Y2Si4CN6", "space_group": "P2_1/c", "property": "effective masses", "method": {"name": "r²SCAN without spin–orbit coupling or phonons, as the bare bands' conductivity masses, averaged over each edge's carriers at 300 K", "program": "The DFT code and BoltzTraP2 26.3.1", "known_error": "In our tests against HSE06 with spin–orbit coupling, r²SCAN's mean masses were 8% off for the electrons of 12 semiconductors and 13% off for the holes of nine, which were mostly too light."}, "notes": ["A carrier's mass is the harmonic mean over directions.", "The distance to the next band is the least at one k-point, among the states within 0.1 eV of the edge.", "Coordinates of k are in the reciprocal axes of the conventional cell.", "The remaining notes are on the crystal's structure and ground state.", "The gap in r²SCAN is typically 20 to 30% too narrow, by our tests."], "structure": {"cell": {"a": 5.921, "b": 9.922, "c": 11.882, "beta": 119.63}, "sites": [["Y", "4e", 0.1562, 0.0875, 0.4185], ["Y", "4e", 0.1703, 0.066, 0.9053], ["Si", "4e", 0.1772, 0.2276, 0.659], ["Si", "4e", 0.2993, 0.706, 0.8238], ["Si", "4e", 0.3362, 0.7119, 0.5792], ["Si", "4e", 0.495, 0.5205, 0.2496], ["C", "4e", 0.4762, 0.7085, 0.2466], ["N", "4e", 0.0037, 0.2097, 0.0018], ["N", "4e", 0.0184, 0.2378, 0.2455], ["N", "4e", 0.2015, 0.054, 0.6371], ["N", "4e", 0.2603, 0.5361, 0.7788], ["N", "4e", 0.4405, 0.5441, 0.6016], ["N", "4e", 0.4614, 0.7155, 0.9901]], "relaxed_in": "r²SCAN", "starting_structure": "a calculated one from the Materials Project"}, "values": {"electron_mass_mₑ": 1.8, "electron_masses_by_direction_mₑ": {"at 12° from a": 1.1, "along b": 2.1, "at 12° from the normal to the ab plane": 4.0}, "electron_density_of_states_mass_mₑ": 2.0, "effective_density_of_conduction_states_at_300_K_per_cm3": 7e+19, "conduction_bottom_at": "Γ", "distance_to_the_next_conduction_band_eV": 0.0, "hole_mass_mₑ": 2.6, "hole_masses_by_direction_mₑ": {"at 3° from a": 1.8, "along b": 1.9, "at 3° from the normal to the ab plane": 12}, "hole_density_of_states_mass_mₑ": 4.9, "effective_density_of_valence_states_at_300_K_per_cm3": 2.7e+20, "valence_top_at": "near k = (0.5, 0.11, 0)", "distance_to_the_next_valence_band_eV": 0.0}, "ground_state": {"method": "r²SCAN", "program": "dft", "energy_above_hull_meV_per_atom": 0, "magnetic_order": "none"}, "run_times": {"this_property": ["r²SCAN single point with band energies, 7 runs (52 atoms, 16 k-points): from 10 s (bands at 1 k-point) to 2.0 min (bands at 320 k-points) on 16 vCPUs (AMD EPYC), summing to 6.7 min.", "BoltzTraP2, band interpolation and Boltzmann transport (52 atoms, 11 bands, 506 irreducible k-points): 12 s on 4 vCPUs (Intel Xeon).", "Together these used 1.8 vCPU-hours."]}}